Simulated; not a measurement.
{"formula": "La3GaSi3", "space_group": "Imm2", "property": "Bader charges", "method": {"name": "r²SCAN, with Bader's analysis of the density", "program": "our DFT code", "known_error": "In our tests on over 100 crystals, our DFT code's and VASP's mean charges of an element differed by 0.01 e in the median, and by about 0.3 e at most, in perchlorates, where our DFT code's match a calculation with all the electrons."}, "notes": ["Sites are numbered by element in the order of the structure's list, and are given only where an element's atoms differ by 0.05 e or more.", "A Bader charge is not an oxidation state: in a salt it's usually smaller, and in an alloy it also counts how the atoms share the space.", "Our own script averages the atoms' charges, and gives any maximum of the density on a bond between two like atoms of a non-metal or metalloid to those atoms.", "Electrons between the atoms, as in an electride, count as an atom's unless the density has a maximum there.", "The remaining notes are on the crystal's structure and ground state.", "r²SCAN can give a metal moments that are too large, or that the real one lacks, and can choose the wrong order."], "caution": "The crystal's structure or ground state is in some doubt; see the notes after the results.", "values": {"mean_charges_e": {"La": 1.26, "Ga": -0.61, "Si": -1.06}, "charges_of_unlike_sites_e": {"La1": 1.19, "La2": 1.21, "La3": 1.39, "Si1": -1.06, "Si2": -1.23, "Si3": -0.89}, "mean_basin_volumes_Å3": {"La": 25.0, "Ga": 21.0, "Si": 25.3}}, "structure": {"cell": {"a": 4.059, "b": 4.54, "c": 18.639}, "sites": [["La", "2a", 0, 0, 0], ["La", "2a", 0, 0, 0.3698], ["La", "2b", 0, 0.5, 0.6822], ["Ga", "2b", 0, 0.5, 0.2491], ["Si", "2a", 0, 0, 0.5466], ["Si", "2a", 0, 0, 0.8231], ["Si", "2b", 0, 0.5, 0.1185]], "relaxed_in": "r²SCAN", "starting_structure": "a calculated one from the Alexandria database"}, "ground_state": {"method": "r²SCAN", "program": "our DFT code", "energy_above_hull_meV_per_atom": 7, "magnetic_order": "ferromagnetic", "kind_of_order_is_decided_in_this_method": false}, "notes_on_the_results": {"notes": ["The remaining notes are on the crystal's structure and ground state.", "The magnetic order is undecided, since the lowest states are too close to rank with confidence."]}, "run_times": {"this_property": ["Our DFT code, r²SCAN single point with Bader charges (7 atoms, 512 k-points, spin-polarised): 57 s on 16 vCPUs (AMD EPYC)."]}}